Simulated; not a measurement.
{"formula": "Tl3Cu2PdBr8", "space_group": "P-3m1", "property": "relaxed structure and formation energy", "method": {"name": "r²SCAN+rVV10", "program": "our DFT code", "known_error": "On compounds with a large volume per atom in our tests, it missed measured formation enthalpies by 0.06 eV per atom and volumes by 1.7% on average. Its competing phases and elements may have used any of our builds. Put on one zero, their energies agreed within 0.13 meV per atom in nine of ten, but about one magnetic run in fifty ended in another state."}, "notes": ["A learned potential took the relaxation's first steps, and DFT finished it. No distortion of lower symmetry was looked for, except any that an order of spins or orbitals brings, so the crystal may be unstable against one.", "The values with spin–orbit coupling rest on a further run, with no atom moved and the spins started along c. All the others leave it out. In our tests on six compounds, our DFT code and VASP differed by 0.01 eV per atom on average in the coupling's effect on the formation energy.", "The hull is built from a list of measured and predicted phases of these elements, in the same method. Most of those were relaxed by a learned potential and then loosely by DFT, which in a few left the potential's cell as it was.", "In our tests the cohesive energies of 22 transition metals missed by 0.4 eV per atom on average, and a compound carries its elements' errors in proportion.", "Without spin–orbit coupling, which lowers free atoms of Tl, Pb, Bi and Po, the cohesive energy is too high.", "The states at the Fermi level are averaged over about 0.1 eV.", "A label such as Tl1 counts that element's sites, in the structure's order.", "Our list of phases has no other structure of this formula, so none was compared.", "r²SCAN binds monovalent Cu in halides too weakly against divalent Cu and the metal, by 0.3 to 0.5 eV for each Cu atom in our tests against measurement. So it makes the real CuCl, CuBr and CuI unstable, and halides with less Cu too stable.", "Without a U, r²SCAN+rVV10 can turn an insulating oxide or halide with moments into a metal.", "r²SCAN+rVV10 can give a metal moments that are too large, or that the real one lacks, and can choose the wrong order."], "caution": "Some of these results are doubtful; see the notes after them.", "structure": {"cell": {"a": 7.149, "c": 9.233}, "sites": [["Tl", "1a", 0, 0, 0], ["Tl", "2d", "1/3", "2/3", 0.3869], ["Cu", "2d", "1/3", "2/3", 0.8052], ["Pd", "1b", 0, 0, 0.5], ["Br", "2d", "1/3", "2/3", 0.0519], ["Br", "6i", 0.1635, 0.8365, 0.6754]], "relaxed_in": "r²SCAN+rVV10", "before_relaxation": {"source": "a calculated one from the Alexandria database", "space_group": "P-3m1", "cell": {"a": 7.394, "c": 9.373}, "sites": [["Tl", "1a", 0, 0, 0], ["Tl", "2d", "1/3", "2/3", 0.3795], ["Cu", "2d", "1/3", "2/3", 0.7948], ["Pd", "1b", 0, 0, 0.5], ["Br", "2d", "1/3", "2/3", 0.0407], ["Br", "6i", 0.1633, 0.8367, 0.6713]]}}, "values": {"formation_energy_eV_per_atom": -0.592, "energy_above_hull_meV_per_atom": 57, "cohesive_energy_eV_per_atom": 2.85, "band_gap_eV": 0.0, "states_at_fermi_level_per_eV_per_atom": 0.29, "unenhanced_sommerfeld_coefficient_mJ_per_K2_per_mol_of_atoms": 0.68, "density_g_per_cm3": 6.04, "volume_Å3_per_atom": 29.19, "magnetic_order": "ferromagnetic", "kind_of_order_is_decided_in_this_method": false, "net_moment_μB_per_formula_unit": 0.55, "formation_energy_with_spin_orbit_eV_per_atom": -0.55, "band_gap_with_spin_orbit_eV": 0.0, "dimensions_of_bonding": 3, "is_polar": false, "nearest_neighbours_Å": {"Cu–Br": 2.28, "Pd–Br": 2.59, "Tl–Br": 3.09}, "neighbours": {"Tl1": "12 Br (6 at 3.62 and 6 at 4.16 Å)", "Tl2": "10 Br (1 at 3.09, 3 at 3.39 and 6 at 3.62 Å)", "Cu": "4 Br (1 at 2.28 and 3 at 2.42 Å) [CuBr₄ tetrahedron, angles 98 to 120°]", "Pd": "6 Br at 2.59 Å [PdBr₆ octahedron, angles 85 to 95°]", "Br1": "1 Cu at 2.28 Å and 4 Tl (1 at 3.09 and 3 at 4.16 Å)", "Br2": "1 Cu at 2.42 Å, 1 Pd at 2.59 Å (Cu–Br–Pd 171°) and 4 Tl (1 at 3.39 and 3 at 3.62 Å)"}, "shortest_distances_of_other_pairs_Å": {"Tl–Cu": 3.86}, "lowest_mixture_of_other_formulas": [{"formula": "Tl3PdBr5", "space_group": "Pbca", "share_of_atoms": 0.643, "formation_energy_eV_per_atom": -0.781, "structure_is_from": "the Materials Project"}, {"formula": "Cu3Br4", "space_group": "P-43m", "share_of_atoms": 0.25, "formation_energy_eV_per_atom": -0.405, "structure_is_from": "OQMD"}, {"formula": "CuBr2", "space_group": "C2/m", "share_of_atoms": 0.107, "formation_energy_eV_per_atom": -0.422, "structure_is_from": "the Materials Project"}], "energy_above_that_mixture_meV_per_atom": 57}, "notes_on_the_results": {"notes": ["Through its 12 Br, Tl1 shares faces with 6 Tl and 2 Pd, edges with 6 Tl and 6 Cu, and corners with 6 Tl. Through its 10 Br, Tl2 shares faces with 6 Tl, 1 Cu and 3 Pd, edges with 3 Cu, and corners with 9 Tl and 1 Cu. Through its 4 Br, Cu shares a face with 1 Tl, edges with 6 Tl, and corners with 1 Tl and 3 Pd. Through its 6 Br, Pd shares faces with 8 Tl, and corners with 6 Cu.", "The formation energy is relative to hcp Tl, fcc Cu, fcc Pd (ferromagnetic in r²SCAN+rVV10, unlike the real metal; the moments lower that metal by about 10 meV per Pd atom) and solid Br₂.", "The magnetic order is undecided, since the lowest states are too close to rank with confidence.", "Its states at the Fermi level have no value with spin–orbit coupling, since the ground state and the further runs with it and without it don't all have the same net moment, which may or may not be the coupling's doing."]}, "run_times": {"relaxation_and_ground_state": ["The learned potential PET-MAD, first guess at the structure, which DFT may not use (14 atoms): 13 s on 4 vCPUs (AMD EPYC).", "Our DFT code, r²SCAN+rVV10 single point, 6 runs (14 atoms): from 15 s (4×4×4 k-mesh, light settings) to 39 s (4×4×4 k-mesh, spin-polarised, light settings) on 4 vCPUs (Intel Xeon), summing to 2.6 min.", "Our DFT code, r²SCAN+rVV10 single point, 7 runs (spin-polarised, light settings): from 7 s (14 atoms, 36 k-points) to 94 s (56 atoms, 16 k-points) on 16 vCPUs (Intel Xeon), summing to 3.2 min.", "Our DFT code, r²SCAN+rVV10 relaxation, 5 runs (spin-polarised): from 33 s (14 atoms, 288 k-points, 2 steps) to 87 s (28 atoms, 144 k-points, 4 steps) on 16 vCPUs (Intel Xeon), summing to 4.1 min.", "Our DFT code, r²SCAN+rVV10 single point with band energies, 2 runs (14 atoms, 288 k-points, spin-polarised): 25 s (bands at 20 k-points) and 46 s (bands at 74 k-points) on 16 vCPUs (Intel Xeon).", "Our DFT code, r²SCAN+rVV10 single point with density of states (14 atoms, 4×4×4 k-mesh, 8×8×8 k-mesh for the density of states, spin-polarised): 30 s on 16 vCPUs (Intel Xeon).", "Our DFT code, r²SCAN+rVV10+SOC single point with density of states (14 atoms, 4×4×4 k-mesh, 8×8×8 k-mesh for the density of states): 66 s on 16 vCPUs (Intel Xeon).", "Together these used 2.9 vCPU-hours."]}}